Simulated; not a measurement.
{"formula": "Y5Co4", "space_group": "C2/m", "property": "magnetic ground state among collinear orders", "method": {"name": "r²SCAN", "program": "dft", "known_error": "On metals of V to Ni other than oxides and halides in our tests, it told rightly whether a magnet has a net moment or is an antiferromagnet in 82 of 96, made strong magnets' net moments 14% too large on average, and gave moments to 13 of 22 that have no magnetic order. Its competing phases and elements may have used any of our builds. Put on one zero, their energies agreed within 0.13 meV per atom in nine of ten, but about one magnetic run in fifty ended in another state."}, "notes": ["The moments are spins alone, and a site's is that within a sphere whose radius is about 0.4 of its atom's shortest bond.", "A label such as Y2 counts that element's sites, in the structure's order.", "r²SCAN puts the magnetic metals Cr, Fe and Co too low in energy beside many of their compounds, so one that has been made can seem unstable, most of all where that element is among its competing phases.", "Plain r²SCAN's moments in the antiferromagnetic metals that we tested were about right where the measured ones are large, but 1 to 2 μB too high where those are about 2 μB or less. Plain r²SCAN also gives moments, small or large, to many metals that have no magnetic order."], "caution": "Some of these results are doubtful; see the notes after them.", "values": {"magnetic_order": "antiferromagnetic", "kind_of_order_is_decided_in_this_method": true, "net_moment_μB_per_formula_unit": 0.0, "site_moments_μB": {"Y2": [0.05, -0.05], "Y3": [0.09, -0.09], "Co1": [1.45, -1.45], "Co2": [1.41, -1.41]}, "list_of_orders": [{"order": "the ground state's order (spins opposed in none of the Co1–Co2 pairs at 2.22 Å, none of the Co1–Co1 pairs at 2.25 Å and all at 4.17 Å)", "energy_meV_per_magnetic_atom": -50}, {"order": "parallel spins", "energy_meV_per_magnetic_atom": 0}, {"order": "spins opposed in none of the Co1–Co2 pairs at 2.22 Å, all of the Co1–Co1 pairs at 2.25 Å and none at 4.17 Å (1.1 μB on Co)", "energy_meV_per_magnetic_atom": 44}, {"order": "spins opposed in all of the Co1–Co2 pairs at 2.22 Å, none of the Co1–Co1 pairs at 2.25 Å and none at 4.17 Å (1.0 μB on Co)", "energy_meV_per_magnetic_atom": 75}]}, "structure": {"cell": {"a": 10.606, "b": 4.173, "c": 9.501, "beta": 110.38}, "sites": [["Y", "2a", 0, 0, 0], ["Y", "4i", 0.1109, 0, 0.3952], ["Y", "4i", 0.2364, 0, 0.8227], ["Co", "4i", 0.4134, 0, 0.3901], ["Co", "4i", 0.4567, 0, 0.1773]], "relaxed_in": "r²SCAN", "starting_structure": "a calculated one from the Alexandria database"}, "ground_state": {"method": "r²SCAN", "program": "dft", "energy_above_hull_meV_per_atom": 66}, "notes_on_the_results": {"notes": ["By their coarse meshes of k-points, the list's energies can be several meV off.", "Spins are parallel out to 3.85 Å, and opposed in all of the Co1–Co1 pairs at 4.17 Å and in all of the Co2–Co2 pairs at 4.17 Å. The spins form alternating (110) layers, 3.8 Å apart.", "This is the lowest state found from 32 collinear starts. The list's distances and energies, per Co, are from rougher runs with fewer k-points, on one structure close to the final one. With the two compared states relaxed and with the full k-points, this state lies 43 meV per Co below parallel spins. The list leaves out further states, from +57 up.", "In its magnetic order, a distortion strains the crystal by up to 0.7% and shifts atoms by up to 0.02 Å, which is averaged out in the structure that is given."]}}